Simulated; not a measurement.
{"formula": "Ga8BiAs7", "space_group": "F-43m", "property": "Raman spectrum", "method": {"name": "harmonic modes at Γ, from force constants, Born charges and Raman tensors by perturbation theory in r²SCAN, with Placzek's formula for a powder's areas at 532 nm and 300 K, off resonance", "program": "The DFT code, with our own scripts for the modes, their symmetries and their areas", "known_error": "In our tests on 40 insulators, half of 110 measured Raman lines were met within 1.4%, and nine in ten within 7%."}, "notes": ["Strongest means of largest area. Widths aren't calculated, and a narrow line may stand taller.", "Only a few kinds of bond are examined in naming a mode's motion, so it may also stretch others.", "The vibrations are calculated without spin–orbit coupling, which can shift them with such heavy atoms.", "The remaining notes are on the crystal's structure and ground state.", "Without spin–orbit coupling, the gap in r²SCAN of a compound of Pb, Bi or Po can be far wider than the real one, as it is in PbTe and Bi₂Te₃.", "With spin–orbit coupling a gap in r²SCAN is usually too narrow, so it needn't be nearer the real one than the gap without."], "caution": "Some of these results are doubtful; see the notes after them.", "structure": {"cell": {"a": 11.507}, "sites": [["Ga", "16e", 0.1312, 0.1312, 0.1312], ["Ga", "16e", 0.6246, 0.6246, 0.6246], ["Bi", "4a", 0, 0, 0], ["As", "4b", 0.5, 0.5, 0.5], ["As", "24g", 0.0001, 0.25, 0.25]], "relaxed_in": "r²SCAN", "starting_structure": "an ordered model of a disordered alloy, made by putting other elements into a structure from the Materials Project or the Crystallography Open Database and relaxing it with the learned potential PET-OMat"}, "values": {"lines_allowed_by_symmetry": 14, "strongest_line_cm-1": null, "strongest_line_percent_of_area": null, "strongest_line_efficiency_1e-9_per_cm_per_sr": null, "total_efficiency_1e-9_per_cm_per_sr": null, "lines": [{"frequency_cm-1": 47, "symmetry": "T2", "area_percent_of_strongest": null, "kinetic_energy_and_motion": "Bi 47%, Ga 35%, As 19%"}, {"frequency_cm-1": 61, "symmetry": "E", "area_percent_of_strongest": null, "kinetic_energy_and_motion": "Ga 52%, As 48%"}, {"frequency_cm-1": 77, "symmetry": "T2", "area_percent_of_strongest": null, "kinetic_energy_and_motion": "Ga 56%, As 42%"}, {"frequency_cm-1": 186, "symmetry": "T2", "area_percent_of_strongest": null, "kinetic_energy_and_motion": "As 42%, Ga 36%, Bi 23%"}, {"frequency_cm-1": 208, "symmetry": "T2", "area_percent_of_strongest": null, "kinetic_energy_and_motion": "As 77%, Ga 20%"}, {"frequency_cm-1": 208, "symmetry": "A1", "area_percent_of_strongest": null, "kinetic_energy_and_motion": "As 60%, Ga 40%"}, {"frequency_cm-1": 219, "symmetry": "T2", "area_percent_of_strongest": null, "kinetic_energy_and_motion": "Ga 60%, As 38%; stretches Ga–As"}, {"frequency_cm-1": 223, "symmetry": "A1", "area_percent_of_strongest": null, "kinetic_energy_and_motion": "Ga 67%, As 33%; stretches Ga–As"}, {"frequency_cm-1": 224, "symmetry": "E", "area_percent_of_strongest": null, "kinetic_energy_and_motion": "Ga 96%"}, {"frequency_cm-1": 234, "symmetry": "T2", "area_percent_of_strongest": null, "kinetic_energy_and_motion": "Ga 50%, As 43%"}, {"frequency_cm-1": 239, "symmetry": "A1", "area_percent_of_strongest": null, "kinetic_energy_and_motion": "Ga 93%; stretches Ga–Bi"}, {"frequency_cm-1": 243, "symmetry": "T2", "area_percent_of_strongest": null, "kinetic_energy_and_motion": "As 50%, Ga 49%; stretches Ga–As"}, {"frequency_cm-1": 248, "symmetry": "E", "area_percent_of_strongest": null, "kinetic_energy_and_motion": "Ga 52%, As 48%; stretches Ga–As"}, {"frequency_cm-1": 256, "symmetry": "T2", "area_percent_of_strongest": null, "kinetic_energy_and_motion": "Ga 52%, As 48%; stretches Ga–As"}], "optical_modes_by_where_symmetry_allows_them": {"Raman": "3A1 + 3E", "Raman and infrared": "8T2", "neither Raman nor infrared": "4T1"}, "mean_electronic_permittivity": null}, "ground_state": {"method": "r²SCAN", "program": "dft", "energy_above_hull_meV_per_atom": 37, "magnetic_order": "none"}, "notes_on_the_results": {"notes": ["In r²SCAN the crystal has almost no gap, so any laser would be in resonance.", "In r²SCAN the least direct gap is only 0.22 eV, under our limit of 0.3 eV, below which the response to a field may not be converged.", "In r²SCAN the least direct gap is only 0.22 eV, under our limit of 0.7 eV, below which a response of third order depends strongly on the gap, and may not be converged. So the lines' areas, the permittivity and any longitudinal frequency are unsettled, and nothing that rests on them counts as a value.", "Its lines under 50 cm⁻¹ aren't counted among the strongest, in the shares or in the efficiencies. They lie close to the laser's own line, and their areas go nearly as the inverse square of an unsure frequency. As calculated, and in percent of the strongest line above 50 cm⁻¹, the area is 1 at 47 cm⁻¹.", "By the unsettled areas, the line of largest area above 50 cm⁻¹, at 256 cm⁻¹ and of symmetry T2, has an efficiency of 88344 × 10⁻⁹ per cm and steradian, and 47% of the area of all the transverse lines above 50 cm⁻¹. Together, they have 188848 × 10⁻⁹ per cm and steradian.", "With a least direct gap of only 0.22 eV in r²SCAN, the Raman strengths are rough, and in our test a gap of 1.2 eV gave ZnO the wrong strongest line. They grow fast as a gap narrows, so any error in the gap shows in them, and a laser of 2.33 eV that is near the real gap, or above it, gives other strengths, by resonance.", "Polar modes are given at their transverse frequencies, with only the Raman area that is scattered within about 15 cm⁻¹ of those. Their longitudinal and oblique waves scatter at other frequencies, up to 273 cm⁻¹, and are left out of the lines, the total and the shares.", "A separate calculation of its harmonic spectrum, by frozen waves, found no imaginary mode at its own wavevectors."]}, "run_times": {"this_property": ["r²SCAN DFPT Γ-point phonons with their ground state, 2 runs (16 atoms): 1.9 min (5×5×5 k-mesh) and 4.8 min (432 k-points) on 16 vCPUs (AMD EPYC).", "r²SCAN DFPT Γ-point phonons, permittivity and Born charges with their ground state (16 atoms, 5×5×5 k-mesh, 7×7×7 k-mesh for the density and further k-points of its own for the field's response): 3.0 min on 16 vCPUs (AMD EPYC).", "r²SCAN DFPT Raman tensors and χ⁽²⁾ with their ground state (16 atoms, 3×3×3 k-mesh, 6×6×6 k-mesh for the density and further k-points of its own for the field's response): 18 min on 16 vCPUs (AMD EPYC).", "Together these used 7.4 vCPU-hours."]}}